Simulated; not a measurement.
{"formula": "Y2Ni7", "space_group": "P6_3/mmc", "property": "relaxed structure and formation energy", "method": {"name": "r²SCAN", "program": "dft", "known_error": "On magnetic metals in our tests, it missed measured formation enthalpies by 0.08 eV per atom and volumes by 2% on average. Its competing phases and elements may have used any of our builds. Put on one zero, their energies agreed within 0.13 meV per atom in nine of ten, but about one magnetic run in fifty ended in another state."}, "notes": ["A learned potential took the relaxation's first steps, and DFT finished it. No distortion of lower symmetry was looked for, except any that an order of spins or orbitals brings, so the crystal may be unstable against one.", "The hull is built from a list of measured and predicted phases of these elements, in the same method. Most of those were relaxed by a learned potential and then loosely by DFT, which in a few left the potential's cell as it was.", "In our tests the cohesive energies of 22 transition metals missed by 0.4 eV per atom on average, and a compound carries its elements' errors in proportion.", "The states at the Fermi level are averaged over about 0.1 eV.", "A label such as Y1 counts that element's sites, in the structure's order.", "The formation energy is relative to hcp Y (ferromagnetic in r²SCAN, unlike the real metal; the moments lower that metal by about 40 meV per Y atom) and ferromagnetic fcc Ni."], "caution": "Some of these results are doubtful; see the notes after them.", "structure": {"cell": {"a": 4.897, "c": 23.954}, "sites": [["Y", "4f", "1/3", "2/3", 0.0296], ["Y", "4f", "1/3", "2/3", 0.1743], ["Ni", "2a", 0, 0, 0], ["Ni", "4e", 0, 0, 0.1678], ["Ni", "4f", "1/3", "2/3", 0.6676], ["Ni", "6h", 0.8333, 0.6666, 0.25], ["Ni", "12k", 0.1669, 0.3338, 0.5863]], "relaxed_in": "r²SCAN", "before_relaxation": {"source": "a calculated one from the Materials Project", "space_group": "P6_3/mmc", "cell": {"a": 4.925, "c": 24.109}, "sites": [["Y", "4f", "1/3", "2/3", 0.03], ["Y", "4f", "1/3", "2/3", 0.1743], ["Ni", "2a", 0, 0, 0], ["Ni", "4e", 0, 0, 0.1686], ["Ni", "4f", "1/3", "2/3", 0.6673], ["Ni", "6h", 0.8325, 0.665, 0.25], ["Ni", "12k", 0.1664, 0.3328, 0.5865]]}}, "values": {"formation_energy_eV_per_atom": -0.334, "energy_above_hull_meV_per_atom": 0, "cohesive_energy_eV_per_atom": 4.87, "band_gap_eV": 0.0, "states_at_fermi_level_per_eV_per_atom": 0.82, "unenhanced_sommerfeld_coefficient_mJ_per_K2_per_mol_of_atoms": 1.93, "density_g_per_cm3": 7.86, "volume_Å3_per_atom": 13.82, "magnetic_order": "ferromagnetic", "kind_of_order_is_decided_in_this_method": false, "net_moment_μB_per_formula_unit": 1.75, "dimensions_of_bonding": 3, "is_polar": false, "nearest_neighbours_Å": {"Ni–Ni": 2.41, "Y–Ni": 2.8}, "neighbours": {"Y1": "12 Ni (6 at 2.80, 3 at 2.91 and 3 at 3.11 Å) and 4 Y (3 at 3.16 and 1 at 3.47 Å)", "Y2": "18 Ni (6 at 2.83, 6 at 3.05 and 6 at 3.23 Å) and 2 Y at 3.47 and 3.62 Å", "Ni1": "6 Ni at 2.50 Å and 6 Y at 2.91 Å [icosahedron]", "Ni2 and Ni3": "9 Ni (6 at 2.41 to 2.43 and 3 at 2.83 Å) and 3 Y at 2.83 Å", "Ni4": "8 Ni (2 at 2.42, 2 at 2.43 and 4 at 2.45 Å) and 4 Y at 3.05 Å [icosahedron]", "Ni5": "7 Ni (2 at 2.41, 4 at 2.45 and 1 at 2.50 Å) and 5 Y (2 at 2.80, 1 at 3.11 and 2 at 3.23 Å) [icosahedron]"}, "lowest_mixture_of_other_formulas": [{"formula": "Y5Ni19", "space_group": "R-3m", "share_of_atoms": 0.667, "formation_energy_eV_per_atom": -0.325, "structure_is_by_analogy": true}, {"formula": "YNi3", "space_group": "R-3m", "share_of_atoms": 0.333, "formation_energy_eV_per_atom": -0.349, "structure_is_from": "the Materials Project"}], "energy_above_that_mixture_meV_per_atom": -2}, "measured": ["Measured on Y2Ni7 (R-3m): Sommerfeld coefficient 5.81 mJ/(K² mol of atoms) (at low temperatures, by calorimetry, on a polycrystal).", "Measured on Y2Ni7 (R-3m): band gap 0 eV (a metal, no gap).", "Measured on Y2Ni7 (R-3m): net moment 0.0622 μB/atom.", "Measured on Y2Ni7 (3-layer polytype, R-3m): saturation moment per atom 0.06244 μB (polycrystal, 5 K, magnetisation to 9 T).", "Measured on Y2Ni7 (phase not stated): saturation moment per atom 0.0456 μB."], "notes_on_the_results": {"notes": ["Another structure of this formula, one from the Materials Project in space group R-3m, is level with the crystal, and has nearly the same volume.", "The relaxed crystal is itself among the listed phases, one from the Materials Project, and the Materials Project or the COD lists a sample in its space group.", "The magnetic order is undecided, since the lowest states are too close to rank with confidence. DFT often gives a metal weak moments that the real one lacks, so this one's may not be real."]}, "run_times": {"relaxation_and_ground_state": ["The learned potential PET-OMat, first guess at the structure, which DFT may not use (36 atoms): 14 s on 4 vCPUs (AMD EPYC).", "r²SCAN single point (36 atoms, 25 k-points, spin-polarised): 29 s on 4 vCPUs (AMD EPYC).", "r²SCAN single point, 87 runs: from 15 s (36 atoms, 98 k-points, light settings) to 6.5 min (36 atoms, 98 k-points, spin-polarised, light settings) on 16 vCPUs, summing to 2.3 h.", "r²SCAN relaxation (36 atoms, 128 k-points, spin-polarised, 5 steps): 2.9 min on 16 vCPUs (Intel Xeon).", "r²SCAN single point, with its SCF unconverged (36 atoms, 98 k-points, spin-polarised, light settings): 18 min on 16 vCPUs (AMD EPYC).", "r²SCAN single point, 2 runs (36 atoms, 98 k-points, spin-polarised, light settings): 24 min each on 32 vCPUs (Intel Xeon).", "r²SCAN single point, 2 runs (spin-polarised, light settings): 21 min (36 atoms, 98 k-points) and 44 min (72 atoms, 64 k-points) on 16 vCPUs (AMD EPYC).", "r²SCAN single point with band energies (36 atoms, 400 k-points, bands at 66 k-points, spin-polarised): 2.5 min on 16 vCPUs (Intel Xeon).", "Together these used 86 vCPU-hours."]}}